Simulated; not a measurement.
{"formula": "FeIr5Al4", "space_group": "P4/mmm", "property": "Bader charges", "method": {"name": "r²SCAN, with Bader's analysis of the density", "program": "our DFT code", "known_error": "In our tests on over 100 crystals, our DFT code's and VASP's mean charges of an element differed by 0.01 e in the median, and by about 0.3 e at most, in perchlorates, where our DFT code's match a calculation with all the electrons."}, "notes": ["Sites are numbered by element in the order of the structure's list, and are given only where an element's atoms differ by 0.05 e or more.", "A Bader charge is not an oxidation state: in a salt it's usually smaller, and in an alloy it also counts how the atoms share the space.", "Our own script averages the atoms' charges, and gives any maximum of the density on a bond between two like atoms of a non-metal or metalloid to those atoms.", "Electrons between the atoms, as in an electride, count as an atom's unless the density has a maximum there.", "The values leave out spin–orbit coupling.", "The remaining notes are on the crystal's structure and ground state.", "r²SCAN puts the magnetic metals Cr, Fe and Co too low in energy beside many of their compounds, so one that has been made can seem unstable, most of all where that element is among its competing phases.", "r²SCAN can give a metal moments that are too large, or that the real one lacks, and can choose the wrong order."], "values": {"mean_charges_e": {"Fe": 0.84, "Ir": -2.0, "Al": 2.29}, "charges_of_unlike_sites_e": {"Ir1": -2.25, "Ir2": -1.63, "Ir3": -2.24}, "mean_basin_volumes_Å3": {"Fe": 9.4, "Ir": 21.7, "Al": 4.1}}, "structure": {"cell": {"a": 2.988, "c": 15.051}, "sites": [["Fe", "1a", 0, 0, 0], ["Ir", "1d", 0.5, 0.5, 0.5], ["Ir", "2h", 0.5, 0.5, 0.1029], ["Ir", "2h", 0.5, 0.5, 0.3017], ["Al", "2g", 0, 0, 0.1994], ["Al", "2g", 0, 0, 0.4]], "relaxed_in": "r²SCAN", "starting_structure": "a calculated one from the Alexandria database"}, "ground_state": {"method": "r²SCAN", "program": "our DFT code", "energy_above_hull_meV_per_atom": 7, "magnetic_order": "ferromagnetic"}, "run_times": {"this_property": ["Our DFT code, r²SCAN single point with Bader charges (10 atoms, 676 k-points, spin-polarised): 82 s on 4 vCPUs (AMD EPYC)."]}}